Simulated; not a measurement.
{"formula": "Ba3AlO", "space_group": "Pm-3m", "property": "magnetic ground state among collinear orders", "method": {"name": "r²SCAN+rVV10", "program": "dft", "known_error": "On metals with no moment on V to Ni or in an f shell in our tests, it told rightly whether a magnet has a net moment or is an antiferromagnet in 4 of 7, gave moments to 7 of 18 that have no magnetic order, and made weak magnets' moments several times too large. Its competing phases and elements may have used one too. Put on one zero, their energies agreed within 0.13 meV per atom in nine of ten, but about one magnetic run in fifty ended in another state."}, "notes": ["The moments are spins alone, and a site's is that within a sphere whose radius is about 0.4 of its atom's shortest bond."], "caution": "Some of these results are doubtful; see the notes after them.", "structure": {"cell": {"a": 5.442}, "sites": [["Ba", "3c", 0, 0.5, 0.5], ["Al", "1a", 0, 0, 0], ["O", "1b", 0.5, 0.5, 0.5]], "relaxed_in": "r²SCAN+rVV10", "starting_structure": "a calculated one from the Alexandria database"}, "values": {"magnetic_order": "ferromagnetic", "kind_of_order_is_decided_in_this_method": true, "net_moment_μB_per_formula_unit": 0.75, "magnetisation_T": 0.054, "site_moments_μB": {"Al": 0.31}, "spin_polarisation_at_fermi_level_percent": -39, "list_of_orders": [{"order": "parallel spins", "energy_meV_per_magnetic_atom": 0}, {"order": "no moments", "energy_meV_per_magnetic_atom": 5.5}]}, "ground_state": {"method": "r²SCAN+rVV10", "program": "dft", "energy_above_hull_meV_per_atom": 17}, "notes_on_the_results": {"notes": ["By their coarse meshes of k-points, the list's energies can be several meV off.", "The polarisation is averaged over about 0.1 eV, and is negative since it favours the minority spin.", "By learned potentials' estimate, a mixture with Ba₁₇Al₃O₇ (space group P4_2/ncm), which is not calculated here, lies about 5 meV per atom below the lowest calculated mixture of competing phases. That is too little for an estimate to count, so the energy above the hull may be too low. The estimate rests on a structure that a learned potential relaxed, and DFT didn't.", "DFT often gives a metal weak moments that the real one lacks, so this one's may not be real.", "This is the lowest state found from five collinear starts. The list's distances and energies, per Al, are from rougher runs with fewer k-points, on the structure relaxed from parallel spins. With the two compared states relaxed and with the full k-points, the best other state lies 15.9 meV per Al higher."]}}